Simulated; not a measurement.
{"step": "SiHCH3* → CH3* + SiH*", "face": "IrSi(011)", "about": "Part of a network of reactions for the thermal atomic layer deposition of IrSi on itself. The slab was cut from the crystal at rev-vdW-DF2's lattice (a = 5.556, b = 3.295, c = 6.265 Å), and is 7.4 Å thick, with its lowest 50% of atoms held and Si outermost. In rev-vdW-DF2 it had the lowest surface energy, by only 1 to 3%, of 38 endings of 9 low-index faces that aren't polar, each in its smallest cell, at chemical potentials midway between those of the film's equilibria with its two neighbouring solids. In rev-vdW-DF2's tests of this slab with Cl, CO and an adatom, a finer k-mesh than the energies' moved an energy of adsorption by up to 0.03 eV (1.6%), and more held layers by 0.07 eV (4.1%), where the percentages are of those energies' mean size.", "method": "Plane-wave PAW DFT in our DFT code. rev-vdW-DF2 made the structures and vibrations, from starts that learned potentials proposed, and r²SCAN+rVV10, optB88-vdW and RPBE are single points on those structures. optB88-vdW is close kin to rev-vdW-DF2, so their agreement shows little, and RPBE has no dispersion, so it binds large fragments too weakly. A star marks what is adsorbed. Each fragment is alone in its cell on a clean face, where a film that grows is crowded and rough. Energies are electronic, with no zero-point energy unless they say so. The slab is Ir48Si48, with its lowest 48 atoms held, in a cell of 1.57 nm² by 25 Å, with a dipole correction. Its k-mesh is 2×2 shifted for structures and 2×2 shifted for energies, which are extrapolated from a Gaussian smearing of 0.2 eV. Each energy had a search for lower electronic states. rev-vdW-DF2's also tested for a magnet, and the other methods have spin only where it found one. Wavenumbers are with the slab held still, so by the reduced mass the stretch of a bond to one of its atoms is too low, by up to about half where that atom is much the lighter. Reactants and products are each at their lowest found, and apart, from runs that aren't among those timed here. Atoms count as bonded within 1.22 times the sum of their covalent radii plus 0.1 Å, and hollows of different stacking aren't told apart.", "search": "The learned potential PET-MAD began 18 scans and 40 guesses with the bonds half made, and refined the lowest, which it also tried at 24 other places. Another learned potential climbed from 32 copies of the lowest tops. DFT tried 2 of the lowest paths, and a lower one may exist. Moves between sites and conformers are taken to be faster than the step. One calculator jumped between all these structures, which is the likely cause of any warning on its trajectory's energy.", "known_errors": ["Against 15 barriers of small molecules on Ru, Rh, Ir and NiAl, derived from measurements (three are those of functionals that match molecular beams, one of them RPBE), the mean absolute error was 0.41 eV (46% of the mean size) in rev-vdW-DF2, 0.50 (55%) in r²SCAN+rVV10, 0.35 (39%) in optB88-vdW and 0.16 (18%) in RPBE. On average rev-vdW-DF2 put the 7 from the gas 0.56 eV (77%) too low, the 5 splittings on the surface 0.29 eV (31%) too low and the 3 recombinations 0.28 eV (22%) too high. In rev-vdW-DF2, 29 differences between them of over 0.2 eV (0.87 on average) were 58% off, and 86% had the right sign. So rev-vdW-DF2 missed our pass mark (0.2 eV and 25%, with differences under 50% off and 85% right in sign). RPBE met it. Trends between faces are barely tested. No measured case had a halogen, a precursor or a large ligand, or was on Mo or a silicide.", "A random 162 steps were searched again on PET-MAD alone, about three times as hard and from another seed. In rev-vdW-DF2 its top was over 0.1 eV lower (about 14% of a typical barrier) in 24, and that much higher in 11. Only 10 of the lower ones were converged saddles that lead to the products, and those were at most 0.5 eV lower.", "As a test of the program alone, VASP made r²SCAN+rVV10 single points on the same structures for 1099 steps of smaller fragments without spin. Its barriers differed from our DFT code's by a mean 0.004 eV (0.6% of their mean size), and by at most 0.03."], "outcome": "The top is a saddle that was converged on DFT's forces, with a negative curvature along its mode. DFT relaxations from its two sides gave the structures before and after it. Those could stop at 0.05 eV/Å, so either may be a shelf and no true minimum.", "top_above_the_reactants_eV": {"rev-vdW-DF2": 0.85, "r²SCAN+rVV10": 0.85, "optB88-vdW": 0.91, "RPBE": 0.88, "range": "0.06 eV, 7% of their mean size (0.06 eV without RPBE)"}, "reaction_energy_eV": {"rev-vdW-DF2": 0.04, "r²SCAN+rVV10": 0.02, "optB88-vdW": 0.08, "RPBE": -0.1, "range": "0.18 eV, of values near zero (0.06 eV without RPBE)", "signs": "differ, but only by RPBE's"}, "rates": {"about": "By transition-state theory, at kT/h over the highest in free energy of the top and the two sides, with no tunnelling, diffusion or count of equivalent paths. Where two fragments meet, a constant is per site, and is to be multiplied by both coverages. The adsorbate's atoms vibrate harmonically on a rigid slab, with imaginary modes and those under 50 cm⁻¹ raised to that, which understates the entropy of what is loosely bound.", "°C": [200, 300, 400], "forward": {"rev-vdW-DF2_zero_point_change_to_the_top_eV": -0.05, "rev-vdW-DF2_prefactor_over_the_top_at_300_°C_per_s": "2.5e+12", "log10_rate_constant_per_s": {"rev-vdW-DF2": [3.8, 5.4, 6.4], "r²SCAN+rVV10": [3.8, 5.3, 6.4], "optB88-vdW": [3.2, 4.8, 6.0], "RPBE": [3.5, 5.1, 6.2], "range": [0.6, 0.6, 0.4], "range_without_RPBE": [0.6, 0.6, 0.4]}}, "backward": {"rev-vdW-DF2_zero_point_change_to_the_top_eV": -0.02, "rev-vdW-DF2_prefactor_over_the_top_at_300_°C_per_s": "2.3e+12", "log10_rate_constant_per_s": {"rev-vdW-DF2": [4.0, 5.4, 6.5], "r²SCAN+rVV10": [3.7, 5.2, 6.3], "optB88-vdW": [3.7, 5.2, 6.3], "RPBE": [2.1, 3.9, 5.2], "range": [1.9, 1.5, 1.3], "range_without_RPBE": [0.3, 0.2, 0.2]}}}, "in_rev-vdW-DF2": {"apart": {"SiHCH3*": "Si to 2 Ir", "CH3*": "C to 1 Si", "SiH*": "Si to 4 Ir and 2 Si"}, "along_the_path": {"before": {"eV_against_the_top_on_the_structures_mesh": -0.83, "parting_C1–Si5_Å": 1.88, "bonded": "Si to 2 Ir"}, "top": {"eV_against_the_top_on_the_structures_mesh": 0.0, "parting_C1–Si5_Å": 2.18, "bonded": "C to 1 Si; Si to 2 Ir and 1 Si"}, "after": {"eV_against_the_top_on_the_structures_mesh": -0.34, "parting_C1–Si5_Å": 3.17, "bonded": "C to 1 Si; Si to 2 Ir"}}, "at_the_top": {"bonds_to_the_slab_Å": {"C1–Si(s)": [2.14], "Si5–Ir(s)": [2.32, 2.34], "Si5–Si(s)": [2.68]}, "own_bonds_Å": {"C1–H2": 1.1, "C1–H3": 1.11, "C1–H4": 1.11, "C1–Si5": 2.18, "Si5–H6": 1.5}, "bader_charge_e": 0.54, "bader_charges_e": {"C1": -0.8, "H2": 0.05, "H3": 0.08, "H4": 0.06, "Si5": 1.77, "H6": -0.62}, "work_function_eV": {"clean": 4.95, "with_it": 4.53}, "d_band_centre_of_the_bonded_atoms_when_clean_eV": -2.11, "largest_move_of_a_slab_atom_Å": 0.29, "wavenumbers_cm-1": "207i 128 140 177 273 341 407 520 565 690 787 1203 1362 1365 2107 2892 2924 3021", "structure_Å": "C1 0.00 0.00 2.14; H2 -0.05 0.83 2.86; H3 -1.01 -0.46 2.12; H4 0.60 -0.84 2.54; Si5 1.85 0.66 1.19; H6 2.20 1.40 2.45; Si(s) -0.59 0.38 0.12; Ir(s) 1.32 1.59 -0.87; Ir(s) 3.32 -0.36 -0.32"}}, "run_times": ["a search for a fragment's poses with the learned potential PET-MAD (102 atoms): 184 s on 16 vCPUs (AMD EPYC).", "a search for a step's saddles with the learned potential PET-MAD (102 atoms): 1,505 s on 16 vCPUs (AMD EPYC).", "rev-vdW-DF2 search for a saddle and its ends in our DFT code, with the learned potential PET-MAD choosing the steps (102 atoms): 798 s on 16 vCPUs (AMD EPYC).", "rev-vdW-DF2 relaxation of a slab in our DFT code (96 atoms): 55 s on 16 vCPUs (AMD EPYC).", "rev-vdW-DF2 single point on a slab in our DFT code, with a search for lower electronic states, 3 runs (96 to 102 atoms): 29 to 304 s each on 16 vCPUs (AMD EPYC).", "r²SCAN+rVV10 single point on a slab in our DFT code, with a search for lower electronic states, 2 runs (96 to 102 atoms): 116 to 222 s each on 16 vCPUs (AMD EPYC, Intel Xeon).", "optB88-vdW single point on a slab in our DFT code, with a search for lower electronic states, 2 runs (96 to 102 atoms): 31 to 39 s each on 16 vCPUs (AMD EPYC).", "RPBE single point on a slab in our DFT code, with a search for lower electronic states, 2 runs (96 to 102 atoms): 21 to 36 s each on 16 vCPUs (AMD EPYC).", "searches for saddles and their ends with a learned potential, and not DFT (102 atoms): 37 s on one shared H100.", "rev-vdW-DF2 force constants of an adsorbate by finite differences in our DFT code (102 atoms): 670 s on 16 vCPUs (AMD EPYC)."]}